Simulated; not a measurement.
{"formula": "Y2ZrRu3", "space_group": "Cmmm", "property": "relaxed structure and formation energy", "method": {"name": "r²SCAN", "program": "dft", "known_error": "On alloys and other crystals with few anions or none in our tests, it missed measured formation enthalpies by 0.05 eV per atom and volumes by 1.5% on average. Its competing phases and elements may have used any of our builds. Put on one zero, their energies agreed within 0.13 meV per atom in nine of ten, but about one magnetic run in fifty ended in another state."}, "notes": ["A learned potential took the relaxation's first steps, and DFT finished it. No distortion of lower symmetry was looked for, except any that an order of spins or orbitals brings, so the crystal may be unstable against one.", "The hull is built from a list of measured and predicted phases of these elements, in the same method. Most of those were relaxed by a learned potential and then loosely by DFT, which in a few left the potential's cell as it was.", "In our tests the cohesive energies of 22 transition metals missed by 0.4 eV per atom on average, and a compound carries its elements' errors in proportion.", "The states at the Fermi level are averaged over about 0.1 eV.", "A label such as Y1 counts that element's sites, in the structure's order.", "The formation energy is relative to hcp Y (ferromagnetic in r²SCAN, unlike the real metal; the moments lower that metal by about 40 meV per Y atom), ω-Zr (lower in r²SCAN than its usual form) and hcp Ru.", "Our list of phases has no other structure of this formula, so none was compared."], "values": {"formation_energy_eV_per_atom": -0.453, "energy_above_hull_meV_per_atom": 19, "cohesive_energy_eV_per_atom": 5.92, "band_gap_eV": 0.0, "states_at_fermi_level_per_eV_per_atom": 0.5, "unenhanced_sommerfeld_coefficient_mJ_per_K2_per_mol_of_atoms": 1.17, "density_g_per_cm3": 8.46, "volume_Å3_per_atom": 18.73, "magnetic_order": "none", "dimensions_of_bonding": 3, "is_polar": false, "nearest_neighbours_Å": {"Zr–Ru": 2.77, "Y–Ru": 2.85}, "neighbours": {"Y1": "8 Ru (4 at 2.94 and 4 at 3.01 Å) and 6 Y (4 at 3.33 and 2 at 3.36 Å)", "Y2": "8 Ru (4 at 2.85 and 4 at 2.89 Å), 4 Zr at 3.35 Å and 2 Y at 3.36 Å", "Y3": "8 Ru (2 at 2.92, 2 at 2.94 and 4 at 2.96 Å), 4 Y (2 at 3.33 and 2 at 3.34 Å) and 2 Zr at 3.36 Å", "Zr": "8 Ru (2 at 2.77, 4 at 2.84 and 2 at 2.87 Å), 2 Zr at 3.32 Å and 4 Y (2 at 3.35 and 2 at 3.36 Å)", "Ru1": "6 Y (2 at 2.85 and 4 at 2.94 Å), 2 Zr at 2.87 Å and 5 Ru (1 at 3.21 and 4 at 3.38 Å)", "Ru2": "3 Zr (1 at 2.77 and 2 at 2.84 Å), 5 Y at 2.89 to 3.01 Å and 5 Ru (1 at 3.15, 2 at 3.25 and 2 at 3.38 Å)"}, "lowest_mixture_of_other_formulas": [{"formula": "YZrRu2", "space_group": "P4/mmm", "share_of_atoms": 0.667, "formation_energy_eV_per_atom": -0.547, "structure_is_from": "OQMD"}, {"formula": "Y3Ru2", "space_group": "I4/mmm", "share_of_atoms": 0.208, "formation_energy_eV_per_atom": -0.331, "structure_is_by_analogy": true}, {"formula": "YRu2", "space_group": "P6_3/mmc", "share_of_atoms": 0.125, "formation_energy_eV_per_atom": -0.314, "structure_is_from": "the Materials Project"}], "energy_above_that_mixture_meV_per_atom": 19}, "structure": {"cell": {"a": 4.72, "b": 14.158, "c": 6.726}, "sites": [["Y", "2a", 0, 0, 0], ["Y", "2d", 0, 0, 0.5], ["Y", "4i", 0, 0.3336, 0], ["Zr", "4j", 0, 0.3323, 0.5], ["Ru", "4l", 0, 0.5, 0.2613], ["Ru", "8n", 0, 0.171, 0.2661]], "relaxed_in": "r²SCAN", "before_relaxation": {"source": "a calculated one from the Alexandria database", "space_group": "Cmmm", "cell": {"a": 4.75, "b": 14.213, "c": 6.769}, "sites": [["Y", "2a", 0, 0, 0], ["Y", "2d", 0, 0, 0.5], ["Y", "4i", 0, 0.3336, 0], ["Zr", "4j", 0, 0.3324, 0.5], ["Ru", "4l", 0, 0.5, 0.261], ["Ru", "8n", 0, 0.171, 0.2656]]}}, "notes_on_the_results": {"notes": ["No lower state came from starting with parallel spins."]}, "run_times": {"relaxation_and_ground_state": ["The learned potential PET-MAD, first guess at the structure, which DFT may not use (12 atoms): 13 s on 4 vCPUs (AMD EPYC).", "r²SCAN single point, 5 runs (12 atoms): from 24 s (144 k-points, light settings) to 46 s (384 k-points) on 4 vCPUs (Intel Xeon), summing to 2.9 min.", "r²SCAN relaxation, 2 runs (12 atoms): 20 s (162 k-points, 5 steps) and 28 s (384 k-points, 4 steps) on 16 vCPUs (Intel Xeon).", "r²SCAN single point with band energies (12 atoms, 192 k-points, bands at 190 k-points): 17 s on 16 vCPUs (Intel Xeon).", "Together these used 30 vCPU-minutes."]}}